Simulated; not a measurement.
{"formula": "CsCdPuTe3", "space_group": "Cmcm", "property": "Bader charges", "method": {"name": "r²SCAN+rVV10, with Bader's analysis of the density", "program": "our DFT code", "known_error": "In our tests on over 100 crystals, our DFT code's and VASP's mean charges of an element differed by 0.01 e in the median, and by about 0.3 e at most, in perchlorates, where our DFT code's match a calculation with all the electrons."}, "notes": ["A Bader charge is not an oxidation state: in a salt it's usually smaller, and in an alloy it also counts how the atoms share the space.", "Our own script averages the atoms' charges, and gives any maximum of the density on a bond between two like atoms of a non-metal or metalloid to those atoms.", "The values leave out spin–orbit coupling.", "The remaining notes are on the crystal's structure and ground state.", "A partly filled 5f shell has several states in r²SCAN, and a calculation can end in one that is up to 0.1 eV per atom above the lowest, with another gap and another ranking of the magnetic orders.", "r²SCAN+rVV10 can choose the wrong magnetic order, or give one to a crystal that really has none."], "caution": "The crystal's structure or ground state is in some doubt; see the notes after the results.", "structure": {"cell": {"a": 4.57, "b": 16.676, "c": 11.934}, "sites": [["Cs", "4c", 0, 0.2523, 0.25], ["Cd", "4c", 0, 0.5405, 0.25], ["Pu", "4a", 0, 0, 0], ["Te", "4c", 0, 0.9349, 0.25], ["Te", "8f", 0, 0.3734, 0.549]], "relaxed_in": "r²SCAN+rVV10", "starting_structure": "a calculated one from the Open Quantum Materials Database"}, "values": {"mean_charges_e": {"Cs": 0.79, "Cd": 0.47, "Pu": 1.6, "Te": -0.95}, "mean_basin_volumes_Å3": {"Cs": 39.6, "Cd": 22.6, "Pu": 23.2, "Te": 47.3}}, "ground_state": {"method": "r²SCAN+rVV10", "program": "our DFT code", "energy_above_hull_meV_per_atom": 0, "magnetic_order": "ferromagnetic", "kind_of_order_is_decided_in_this_method": false}, "notes_on_the_results": {"notes": ["The remaining notes are on the crystal's structure and ground state.", "The ground state's moments on plutonium are the spins alone, without the orbital moments that spin–orbit coupling brings. The real moments on plutonium, and their order, may be quite different, or they may vanish.", "The magnetic order is undecided, since the lowest states are too close to rank with confidence.", "The gap depends on the order: in r²SCAN+rVV10 and on the same k-points, another state, with opposed spins and no net moment, has a gap that is 0.07 eV wider.", "In r²SCAN+rVV10, a gap as narrow as this crystal's is often half the real one, or less."]}, "run_times": {"this_property": ["Our DFT code, r²SCAN+rVV10 single point with Bader charges (12 atoms, 96 k-points, spin-polarised): 71 s on 16 vCPUs (Intel Xeon)."]}}